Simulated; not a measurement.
{"material": "monolayer PbI₂ on TiSe₂", "family": "contacts to monolayer semiconductors", "design": {"channel": "PbI2", "contact": "TiSe2", "face": null}, "system": "monolayer PbI₂ on TiSe₂", "channel": "PbI₂", "contact": "TiSe₂", "contact_structure": "1T", "contact_face": "(0001)", "method": "One unstrained sheet on a slab of the contact, relaxed in r²SCAN+rVV10 by our DFT code, with 0.1 eV of Gaussian smearing, from a structure that the learned potential PET-MAD had chosen and relaxed. The Fermi level and the electrostatic potential are from r²SCAN+rVV10 single points in our DFT code. The work of separation is from r²SCAN+rVV10 single points on the whole and its two parts, in our DFT code. The free sheet's HSE06 band edges, from our DFT code, with spin–orbit shifts from HSE06 runs with and without the coupling in our DFT code, are placed by the electrostatic potential at the sheet's innermost atoms. The values are the cells' weighted mean. The check against measurements used spin–orbit shifts from r²SCAN+rVV10 in VASP, and wasn't repeated with the shifts that are used here.", "check_against_measurements": {"summary": "Against published spectra of 18 monolayers on clean conductors (such as those of Bruix et al.), hole barriers were 0.20 eV off (root mean square, and 0.64 at worst), and the change from one channel to another 0.13 eV off, while three monolayer transistors' electron barriers (Xing et al. and Liu et al.) were 0.16 to 0.63 eV under the calculated ones. The change from one contact to another is much less sure: in those spectra it was 0.23 eV off, no better than predicting no change (0.20), and in devices, mostly of thicker flakes that were calculated as one sheet, it was 0.34 eV off against 0.42, a gain that rests on one laboratory's series, with only 5 of 14 large calculated changes measured at half their size or more. One more measured contact gave no result, as its relaxation didn't settle. A later comparison, with one spectrum each of MoSSe, WSSe, PtTe₂, phosphorene, arsenene and PbI₂ (such as that of Sakano et al.), was worse: their hole barriers were 0.38 eV off (0.73 for phosphorene), and a change of channel 0.41 eV, against 0.73 for predicting none. Beyond those, only the dichalcogenides of Mo and W, PtSe₂, InSe and GaSe were compared. The other properties, the metallic compounds and most of the other contacts weren't.", "properties": {"electron barrier": {"bar": "missed, with an error of 0.23 eV in a change of contact in spectra, against 0.20 for predicting no change, though it met the bar in devices and, over all the spectra, for a change of channel", "least_change_taken_as_resolved": "0.45 eV"}, "hole barrier": {"bar": "missed, with an error of 0.23 eV in a change of contact in spectra, against 0.20 for predicting no change, though it met the bar in devices and, over all the spectra, for a change of channel", "least_change_taken_as_resolved": "0.45 eV"}}, "failed": {"a barrier's change between two contacts, against spectra": "an error in a change of 0.23 eV, against a bar of 0.40 and 0.20 for predicting no change, though it beat that against devices"}}, "limits": "This is an ideal, clean and static contact to an undoped sheet, unlike a metal that is evaporated straight onto one. The free sheet's edges are moved rigidly, which leaves out the contact's screening of the gap and the mixing of their states. Barriers read from transistors can be far lower. Only pure Fe, Co and Ni have spin, and no charge density wave is looked for, though a contact's free top layer can relax into one. The sheet can shift one thin slab's work function by up to about 0.3 eV.", "definitions": "The electron barrier is the sheet's conduction edge less the Fermi level, and the hole barrier the Fermi level less its valence edge. The spacing is between the two facing planes of atoms. The work of separation parts the two without letting either relax.", "free_sheet": {"structure": "1T", "lattice_A": [4.556, 4.556], "ionisation_energy_eV": 6.732, "electron_affinity_eV": 4.278}, "values": {"electron_barrier_eV": 1.101, "hole_barrier_eV": 1.353, "work_function_of_slab_underside_eV": 5.511, "vacuum_level_change_on_adding_sheet_eV": -0.139, "rigid_work_of_separation_J_per_m2": 0.195, "spacing_between_outer_planes_A": 3.537}, "cells": [{"contact_thickness": "2 layers", "contact_strains": [-0.0183, -0.0183], "area_A2": 125.82, "weight": 0.54, "values": {"electron_barrier_eV": 1.051, "hole_barrier_eV": 1.403, "work_function_of_slab_underside_eV": 5.457, "vacuum_level_change_on_adding_sheet_eV": -0.134, "rigid_work_of_separation_J_per_m2": 0.198, "spacing_between_outer_planes_A": 3.546}, "largest_force_eV_per_A": 0.011, "structure_from_learned_potential": {"cell_A": [[-2.278, 11.836, 0.0], [-9.111, -7.891, 0.0], [0.0, 0.0, 30.685]], "symbols": ["I", "Pb", "I", "I", "Pb", "I", "I", "Pb", "I", "I", "Pb", "I", "I", "Pb", "I", "I", "Pb", "I", "I", "Pb", "I", "Se", "Se", "Se", "Se", "Se", "Se", "Se", "Se", "Se", "Se", "Se", "Se", "Ti", "Ti", "Ti", "Ti", "Ti", "Ti", "Ti", "Ti", "Ti", "Ti", "Ti", "Ti", "Se", "Se", "Se", "Se", "Se", "Se", "Se", "Se", "Se", "Se", "Se", "Se", "Se", "Se", "Se", "Se", "Se", "Se", "Se", "Se", "Se", "Se", "Se", "Se", "Ti", "Ti", "Ti", "Ti", "Ti", "Ti", "Ti", "Ti", "Ti", "Ti", "Ti", "Ti", "Se", "Se", "Se", "Se", "Se", "Se", "Se", "Se", "Se", "Se", "Se", "Se"], "positions_A": [[-8.672, 5.795, 23.664], [-8.666, 8.409, 21.766], [-6.368, 7.048, 19.904], [-10.929, 9.724, 23.66], [-10.938, 12.364, 21.772], [-8.627, 11.073, 19.91], [-6.402, 9.719, 23.664], [-6.372, 12.365, 21.794], [-4.099, 11.031, 19.883], [-8.662, 13.651, 23.684], [-8.667, 16.288, 21.796], [-6.39, 14.992, 19.891], [-1.829, 9.723, 23.666], [-1.839, 12.356, 21.773], [0.44, 11.041, 19.886], [-4.096, 13.688, 23.683], [-4.126, 16.316, 21.793], [-1.882, 14.986, 19.911], [-6.405, 17.624, 23.685], [-6.388, 20.244, 21.773], [-4.113, 18.954, 19.888], [0.007, 0.019, 16.384], [-1.128, 5.915, 16.352], [-2.267, 2.644, 16.377], [-3.434, -0.65, 16.363], [-4.579, -3.925, 16.323], [-3.431, 8.556, 16.387], [-4.564, 5.273, 16.383], [-5.699, 1.969, 16.38], [-6.838, -1.326, 16.31], [-7.958, -4.581, 16.311], [-7.972, 4.622, 16.364], [-9.107, 1.307, 16.379], [-1.894, 0.635, 14.834], [-3.028, 6.553, 14.831], [-4.171, 3.266, 14.842], [-5.315, -0.016, 14.795], [-6.446, -3.306, 14.733], [-3.027, -2.647, 14.81], [-6.44, 5.902, 14.809], [-7.588, 2.615, 14.831], [-8.73, -0.678, 14.791], [-0.755, 3.917, 14.791], [-7.584, -6.597, 14.804], [-1.891, 9.843, 14.849], [-1.509, -1.306, 13.279], [-2.672, 4.609, 13.271], [-3.789, 1.33, 13.273], [-4.919, -1.955, 13.231], [-6.067, -5.277, 13.232], [-4.928, 7.238, 13.266], [-6.071, 3.942, 13.276], [-7.218, 0.675, 13.257], [-8.37, -2.622, 13.224], [-0.385, 1.964, 13.258], [-9.494, 3.28, 13.276], [-1.534, 7.904, 13.273], [0.0, 0.0, 10.099], [-1.139, 5.918, 10.099], [-2.278, 2.63, 10.099], [-3.417, -0.658, 10.099], [-4.556, -3.945, 10.099], [-3.417, 8.548, 10.099], [-4.556, 5.26, 10.099], [-5.695, 1.973, 10.099], [-6.834, -1.315, 10.099], [-7.972, -4.603, 10.099], [-7.972, 4.603, 10.099], [-9.112, 1.315, 10.099], [-1.898, 0.658, 8.548], [-3.037, 6.576, 8.548], [-4.176, 3.288, 8.548], [-5.315, 0.0, 8.548], [-6.454, -3.288, 8.548], [-3.037, -2.63, 8.548], [-6.454, 5.918, 8.548], [-7.593, 2.63, 8.548], [-8.732, -0.658, 8.548], [-0.759, 3.945, 8.548], [-7.593, -6.576, 8.548], [-1.898, 9.863, 8.548], [-1.519, -1.315, 7.0], [-2.658, 4.603, 7.0], [-3.796, 1.315, 7.0], [-4.935, -1.973, 7.0], [-6.074, -5.26, 7.0], [-4.935, 7.233, 7.0], [-6.074, 3.945, 7.0], [-7.213, 0.658, 7.0], [-8.352, -2.63, 7.0], [-0.38, 1.973, 7.0], [-9.491, 3.288, 7.0], [-1.519, 7.891, 7.0]]}, "structure_after_dft": {"cell_A": [[-2.278, 11.836, 0.0], [-9.111, -7.891, 0.0], [0.0, 0.0, 30.685]], "symbols": ["I", "Pb", "I", "I", "Pb", "I", "I", "Pb", "I", "I", "Pb", "I", "I", "Pb", "I", "I", "Pb", "I", "I", "Pb", "I", "Se", "Se", "Se", "Se", "Se", "Se", "Se", "Se", "Se", "Se", "Se", "Se", "Ti", "Ti", "Ti", "Ti", "Ti", "Ti", "Ti", "Ti", "Ti", "Ti", "Ti", "Ti", "Se", "Se", "Se", "Se", "Se", "Se", "Se", "Se", "Se", "Se", "Se", "Se", "Se", "Se", "Se", "Se", "Se", "Se", "Se", "Se", "Se", "Se", "Se", "Se", "Ti", "Ti", "Ti", "Ti", "Ti", "Ti", "Ti", "Ti", "Ti", "Ti", "Ti", "Ti", "Se", "Se", "Se", "Se", "Se", "Se", "Se", "Se", "Se", "Se", "Se", "Se"], "positions_A": [[-8.665, 5.786, 23.632], [-8.664, 8.408, 21.748], [-6.371, 7.062, 19.876], [-10.937, 9.722, 23.628], [-10.944, 12.365, 21.755], [-8.642, 11.068, 19.886], [-6.398, 9.728, 23.631], [-6.371, 12.366, 21.753], [-4.098, 11.033, 19.854], [-8.656, 13.656, 23.645], [-8.665, 16.287, 21.753], [-6.389, 14.991, 19.852], [-1.833, 9.723, 23.647], [-1.837, 12.349, 21.754], [0.437, 11.038, 19.858], [-4.098, 13.689, 23.645], [-4.126, 16.313, 21.754], [-1.87, 14.982, 19.885], [-6.404, 17.621, 23.646], [-6.385, 20.247, 21.752], [-4.114, 18.956, 19.861], [0.01, 0.009, 16.342], [-1.126, 5.904, 16.314], [-2.265, 2.632, 16.337], [-3.431, -0.659, 16.325], [-4.573, -3.934, 16.29], [-3.427, 8.547, 16.345], [-4.56, 5.265, 16.343], [-5.698, 1.961, 16.34], [-6.838, -1.334, 16.278], [-7.956, -4.594, 16.28], [-7.968, 4.614, 16.325], [-9.106, 1.298, 16.338], [-1.9, 0.655, 14.792], [-3.035, 6.573, 14.79], [-4.176, 3.286, 14.798], [-5.32, 0.0, 14.76], [-6.453, -3.287, 14.71], [-3.034, -2.628, 14.77], [-6.45, 5.921, 14.768], [-7.594, 2.632, 14.791], [-8.735, -0.659, 14.753], [-0.758, 3.94, 14.754], [-7.591, -6.577, 14.763], [-1.897, 9.864, 14.804], [-1.509, -1.312, 13.242], [-2.67, 4.602, 13.236], [-3.79, 1.323, 13.239], [-4.92, -1.962, 13.201], [-6.066, -5.279, 13.202], [-4.926, 7.232, 13.23], [-6.069, 3.937, 13.241], [-7.216, 0.668, 13.223], [-8.366, -2.629, 13.194], [-0.384, 1.96, 13.224], [-9.492, 3.275, 13.24], [-1.531, 7.897, 13.237], [0.0, 0.0, 10.15], [-1.139, 5.918, 10.15], [-2.278, 2.63, 10.15], [-3.417, -0.658, 10.15], [-4.556, -3.945, 10.15], [-3.417, 8.548, 10.15], [-4.556, 5.26, 10.15], [-5.695, 1.973, 10.15], [-6.834, -1.315, 10.15], [-7.972, -4.603, 10.15], [-7.972, 4.603, 10.15], [-9.112, 1.315, 10.15], [-1.898, 0.658, 8.606], [-3.037, 6.576, 8.606], [-4.176, 3.288, 8.606], [-5.315, 0.0, 8.606], [-6.454, -3.288, 8.606], [-3.037, -2.63, 8.606], [-6.454, 5.918, 8.606], [-7.593, 2.63, 8.606], [-8.732, -0.658, 8.606], [-0.759, 3.945, 8.606], [-7.593, -6.576, 8.606], [-1.898, 9.863, 8.606], [-1.519, -1.315, 7.054], [-2.658, 4.603, 7.054], [-3.796, 1.315, 7.054], [-4.935, -1.973, 7.054], [-6.074, -5.26, 7.054], [-4.935, 7.233, 7.054], [-6.074, 3.945, 7.054], [-7.213, 0.658, 7.054], [-8.352, -2.63, 7.054], [-0.38, 1.973, 7.054], [-9.491, 3.288, 7.054], [-1.519, 7.891, 7.054]]}}, {"contact_thickness": "2 layers", "contact_strains": [0.0215, 0.0215], "area_A2": 215.69, "weight": 0.46, "values": {"electron_barrier_eV": 1.16, "hole_barrier_eV": 1.294, "work_function_of_slab_underside_eV": 5.575, "vacuum_level_change_on_adding_sheet_eV": -0.145, "rigid_work_of_separation_J_per_m2": 0.193, "spacing_between_outer_planes_A": 3.527}, "largest_force_eV_per_A": 0.022, "structure_from_learned_potential": {"cell_A": [[0.0, 15.782, 0.0], [-13.667, -7.891, 0.0], [0.0, 0.0, 30.345]], "symbols": ["I", "Pb", "I", "I", "Pb", "I", "I", "Pb", "I", "I", "Pb", "I", "I", "Pb", "I", "I", "Pb", "I", "I", "Pb", "I", "I", "Pb", "I", "I", "Pb", "I", "I", "Pb", "I", "I", "Pb", "I", "I", "Pb", "I", "Se", "Se", "Se", "Se", "Se", "Se", "Se", "Se", "Se", "Se", "Se", "Se", "Se", "Se", "Se", "Se", "Se", "Se", "Se", "Ti", "Ti", "Ti", "Ti", "Ti", "Ti", "Ti", "Ti", "Ti", "Ti", "Ti", "Ti", "Ti", "Ti", "Ti", "Ti", "Ti", "Ti", "Ti", "Se", "Se", "Se", "Se", "Se", "Se", "Se", "Se", "Se", "Se", "Se", "Se", "Se", "Se", "Se", "Se", "Se", "Se", "Se", "Se", "Se", "Se", "Se", "Se", "Se", "Se", "Se", "Se", "Se", "Se", "Se", "Se", "Se", "Se", "Se", "Se", "Se", "Se", "Ti", "Ti", "Ti", "Ti", "Ti", "Ti", "Ti", "Ti", "Ti", "Ti", "Ti", "Ti", "Ti", "Ti", "Ti", "Ti", "Ti", "Ti", "Ti", "Se", "Se", "Se", "Se", "Se", "Se", "Se", "Se", "Se", "Se", "Se", "Se", "Se", "Se", "Se", "Se", "Se", "Se", "Se"], "positions_A": [[-24.193, -2.723, 23.334], [-24.18, -0.103, 21.426], [-21.896, -1.388, 19.559], [-19.61, -2.738, 23.317], [-19.608, -0.094, 21.43], [-17.301, -1.405, 19.572], [-21.898, 1.196, 23.324], [-21.899, 3.824, 21.424], [-19.62, 2.526, 19.531], [-24.158, 5.155, 23.327], [-24.185, 7.782, 21.429], [-21.929, 6.446, 19.55], [-17.324, 1.184, 23.338], [-17.336, 3.813, 21.433], [-15.051, 2.515, 19.533], [-19.619, 5.123, 23.326], [-19.626, 7.758, 21.443], [-17.342, 6.422, 19.563], [-21.896, 9.101, 23.321], [-21.915, 11.74, 21.449], [-19.627, 10.412, 19.608], [-12.769, 1.217, 23.345], [-12.795, 3.837, 21.439], [-10.534, 2.535, 19.554], [-15.078, 5.135, 23.342], [-15.051, 7.755, 21.438], [-12.777, 6.452, 19.536], [-17.342, 9.082, 23.317], [-17.318, 11.729, 21.448], [-15.021, 10.38, 19.572], [-12.79, 9.099, 23.328], [-12.761, 11.724, 21.427], [-10.493, 10.404, 19.521], [-15.032, 13.041, 23.326], [-15.037, 15.681, 21.441], [-12.768, 14.349, 19.535], [-12.246, -4.545, 16.092], [-8.618, -4.134, 16.108], [-10.775, -1.216, 16.087], [-12.939, 1.677, 16.092], [-7.165, -0.794, 16.032], [-9.321, 2.093, 16.032], [-11.501, 4.989, 16.08], [-3.6, -0.378, 16.014], [-5.744, 2.507, 15.965], [-7.897, 5.383, 16.023], [-10.072, 8.305, 16.1], [-0.021, 0.024, 16.069], [-2.185, 2.928, 16.003], [-4.323, 5.802, 16.005], [-6.465, 8.708, 16.077], [-0.735, 6.242, 16.063], [-2.878, 9.137, 16.081], [-5.021, 12.065, 16.079], [-1.44, 12.482, 16.088], [-10.534, -3.353, 14.615], [-6.935, -2.939, 14.586], [-9.096, -0.035, 14.556], [-11.263, 2.871, 14.574], [-5.497, 0.387, 14.495], [-7.666, 3.287, 14.496], [-9.828, 6.193, 14.575], [-1.902, 0.81, 14.528], [-4.068, 3.714, 14.476], [-6.234, 6.613, 14.532], [-8.384, 9.518, 14.612], [-11.977, -6.672, 14.602], [-0.467, 4.132, 14.559], [-2.632, 7.034, 14.551], [-4.786, 9.936, 14.588], [-12.696, -0.445, 14.59], [-1.189, 10.352, 14.595], [-3.34, 13.262, 14.567], [-13.419, 5.786, 14.587], [-12.446, -2.476, 13.093], [-8.872, -2.088, 13.089], [-11.036, 0.836, 13.078], [-13.191, 3.747, 13.091], [-7.445, 1.237, 13.02], [-9.615, 4.17, 13.054], [-11.751, 7.078, 13.093], [-3.818, 1.661, 13.004], [-6.003, 4.592, 13.007], [-8.169, 7.502, 13.08], [-10.304, -5.385, 13.114], [-0.21, 2.092, 13.068], [-2.372, 5.012, 13.034], [-4.553, 7.917, 13.064], [-6.717, 10.798, 13.1], [-0.945, 8.328, 13.085], [-3.109, 11.212, 13.089], [-5.269, -1.684, 13.054], [-1.662, 14.53, 13.065], [-12.228, -4.568, 9.99], [-8.632, -4.153, 9.99], [-10.79, -1.246, 9.99], [-12.948, 1.661, 9.99], [-7.193, -0.831, 9.99], [-9.351, 2.076, 9.99], [-11.509, 4.984, 9.99], [-3.597, -0.415, 9.99], [-5.755, 2.492, 9.99], [-7.913, 5.399, 9.99], [-10.071, 8.306, 9.99], [0.0, 0.0, 9.99], [-2.158, 2.907, 9.99], [-4.316, 5.814, 9.99], [-6.474, 8.721, 9.99], [-0.719, 6.23, 9.99], [-2.877, 9.137, 9.99], [-5.035, 12.044, 9.99], [-1.439, 12.459, 9.99], [-10.55, -3.322, 8.492], [-6.954, -2.907, 8.492], [-9.112, 0.0, 8.492], [-11.269, 2.907, 8.492], [-5.515, 0.415, 8.492], [-7.673, 3.322, 8.492], [-9.831, 6.23, 8.492], [-1.918, 0.831, 8.492], [-4.076, 3.738, 8.492], [-6.234, 6.645, 8.492], [-8.392, 9.552, 8.492], [-11.989, -6.645, 8.492], [-0.48, 4.153, 8.492], [-2.638, 7.06, 8.492], [-4.796, 9.967, 8.492], [-12.708, -0.415, 8.492], [-1.199, 10.383, 8.492], [-3.357, 13.29, 8.492], [-13.427, 5.814, 8.492], [-12.468, -2.492, 7.0], [-8.872, -2.076, 7.0], [-11.03, 0.831, 7.0], [-13.188, 3.738, 7.0], [-7.433, 1.246, 7.0], [-9.591, 4.153, 7.0], [-11.749, 7.06, 7.0], [-3.836, 1.661, 7.0], [-5.994, 4.568, 7.0], [-8.152, 7.475, 7.0], [-10.31, -5.399, 7.0], [-0.24, 2.076, 7.0], [-2.398, 4.984, 7.0], [-4.556, 7.891, 7.0], [-6.714, 10.798, 7.0], [-0.959, 8.306, 7.0], [-3.117, 11.213, 7.0], [-5.275, -1.661, 7.0], [-1.678, 14.536, 7.0]]}, "structure_after_dft": {"cell_A": [[0.0, 15.782, 0.0], [-13.667, -7.891, 0.0], [0.0, 0.0, 30.345]], "symbols": ["I", "Pb", "I", "I", "Pb", "I", "I", "Pb", "I", "I", "Pb", "I", "I", "Pb", "I", "I", "Pb", "I", "I", "Pb", "I", "I", "Pb", "I", "I", "Pb", "I", "I", "Pb", "I", "I", "Pb", "I", "I", "Pb", "I", "Se", "Se", "Se", "Se", "Se", "Se", "Se", "Se", "Se", "Se", "Se", "Se", "Se", "Se", "Se", "Se", "Se", "Se", "Se", "Ti", "Ti", "Ti", "Ti", "Ti", "Ti", "Ti", "Ti", "Ti", "Ti", "Ti", "Ti", "Ti", "Ti", "Ti", "Ti", "Ti", "Ti", "Ti", "Se", "Se", "Se", "Se", "Se", "Se", "Se", "Se", "Se", "Se", "Se", "Se", "Se", "Se", "Se", "Se", "Se", "Se", "Se", "Se", "Se", "Se", "Se", "Se", "Se", "Se", "Se", "Se", "Se", "Se", "Se", "Se", "Se", "Se", "Se", "Se", "Se", "Se", "Ti", "Ti", "Ti", "Ti", "Ti", "Ti", "Ti", "Ti", "Ti", "Ti", "Ti", "Ti", "Ti", "Ti", "Ti", "Ti", "Ti", "Ti", "Ti", "Se", "Se", "Se", "Se", "Se", "Se", "Se", "Se", "Se", "Se", "Se", "Se", "Se", "Se", "Se", "Se", "Se", "Se", "Se"], "positions_A": [[-24.176, -2.722, 23.335], [-24.176, -0.105, 21.431], [-21.896, -1.391, 19.554], [-19.606, -2.745, 23.311], [-19.608, -0.099, 21.44], [-17.299, -1.402, 19.571], [-21.894, 1.199, 23.32], [-21.899, 3.825, 21.423], [-19.609, 2.523, 19.542], [-24.16, 5.149, 23.324], [-24.18, 7.782, 21.447], [-21.929, 6.452, 19.549], [-17.331, 1.181, 23.346], [-17.337, 3.816, 21.457], [-15.053, 2.517, 19.558], [-19.629, 5.136, 23.326], [-19.629, 7.76, 21.442], [-17.343, 6.419, 19.57], [-21.889, 9.109, 23.32], [-21.91, 11.741, 21.445], [-19.63, 10.411, 19.588], [-12.768, 1.21, 23.355], [-12.792, 3.835, 21.46], [-10.539, 2.536, 19.564], [-15.077, 5.143, 23.354], [-15.056, 7.757, 21.451], [-12.785, 6.446, 19.552], [-17.35, 9.088, 23.313], [-17.321, 11.725, 21.442], [-15.027, 10.378, 19.567], [-12.789, 9.096, 23.325], [-12.764, 11.719, 21.43], [-10.498, 10.403, 19.522], [-15.042, 13.026, 23.323], [-15.04, 15.676, 21.457], [-12.77, 14.359, 19.55], [-12.25, -4.558, 16.062], [-8.615, -4.142, 16.081], [-10.772, -1.231, 16.062], [-12.936, 1.66, 16.073], [-7.158, -0.799, 16.002], [-9.31, 2.078, 16.004], [-11.493, 4.975, 16.059], [-3.599, -0.378, 15.984], [-5.74, 2.496, 15.926], [-7.89, 5.366, 15.991], [-10.068, 8.292, 16.072], [-0.021, 0.018, 16.043], [-2.189, 2.918, 15.968], [-4.327, 5.785, 15.972], [-6.465, 8.694, 16.05], [-0.742, 6.223, 16.037], [-2.883, 9.123, 16.06], [-5.02, 12.063, 16.055], [-1.439, 12.476, 16.067], [-10.547, -3.328, 14.591], [-6.945, -2.904, 14.561], [-9.106, -0.011, 14.53], [-11.262, 2.893, 14.557], [-5.504, 0.418, 14.457], [-7.667, 3.312, 14.462], [-9.823, 6.218, 14.554], [-1.904, 0.838, 14.496], [-4.076, 3.741, 14.436], [-6.237, 6.645, 14.505], [-8.387, 9.55, 14.589], [-11.978, -6.65, 14.581], [-0.48, 4.152, 14.53], [-2.645, 7.062, 14.528], [-4.792, 9.975, 14.57], [-12.711, -0.423, 14.574], [-1.196, 10.383, 14.583], [-3.345, 13.301, 14.544], [-13.416, 5.811, 14.572], [-12.449, -2.486, 13.075], [-8.874, -2.099, 13.071], [-11.041, 0.823, 13.065], [-13.189, 3.734, 13.084], [-7.449, 1.226, 12.994], [-9.618, 4.157, 13.035], [-11.746, 7.064, 13.08], [-3.815, 1.65, 12.974], [-6.004, 4.586, 12.978], [-8.168, 7.494, 13.059], [-10.302, -5.397, 13.097], [-0.205, 2.079, 13.045], [-2.372, 5.007, 13.008], [-4.553, 7.915, 13.045], [-6.715, 10.792, 13.084], [-0.947, 8.32, 13.074], [-3.106, 11.205, 13.079], [-5.266, -1.695, 13.032], [-1.654, 14.517, 13.049], [-12.228, -4.568, 10.005], [-8.632, -4.153, 10.005], [-10.79, -1.246, 10.005], [-12.948, 1.661, 10.005], [-7.193, -0.831, 10.005], [-9.351, 2.076, 10.005], [-11.509, 4.984, 10.005], [-3.597, -0.415, 10.005], [-5.755, 2.492, 10.005], [-7.913, 5.399, 10.005], [-10.071, 8.306, 10.005], [0.0, 0.0, 10.005], [-2.158, 2.907, 10.005], [-4.316, 5.814, 10.005], [-6.474, 8.721, 10.005], [-0.719, 6.23, 10.005], [-2.877, 9.137, 10.005], [-5.035, 12.044, 10.005], [-1.439, 12.459, 10.005], [-10.55, -3.322, 8.518], [-6.954, -2.907, 8.518], [-9.112, 0.0, 8.518], [-11.269, 2.907, 8.518], [-5.515, 0.415, 8.518], [-7.673, 3.322, 8.518], [-9.831, 6.23, 8.518], [-1.918, 0.831, 8.518], [-4.076, 3.738, 8.518], [-6.234, 6.645, 8.518], [-8.392, 9.552, 8.518], [-11.989, -6.645, 8.518], [-0.48, 4.153, 8.518], [-2.638, 7.06, 8.518], [-4.796, 9.967, 8.518], [-12.708, -0.415, 8.518], [-1.199, 10.383, 8.518], [-3.357, 13.29, 8.518], [-13.427, 5.814, 8.518], [-12.468, -2.492, 7.024], [-8.872, -2.076, 7.024], [-11.03, 0.831, 7.024], [-13.188, 3.738, 7.024], [-7.433, 1.246, 7.024], [-9.591, 4.153, 7.024], [-11.749, 7.06, 7.024], [-3.836, 1.661, 7.024], [-5.994, 4.568, 7.024], [-8.152, 7.475, 7.024], [-10.31, -5.399, 7.024], [-0.24, 2.076, 7.024], [-2.398, 4.984, 7.024], [-4.556, 7.891, 7.024], [-6.714, 10.798, 7.024], [-0.959, 8.306, 7.024], [-3.117, 11.213, 7.024], [-5.275, -1.661, 7.024], [-1.678, 14.536, 7.024]]}}], "notes_on_the_results": {"notes": ["in the second cell, the contact's top layer has distorted, by up to 0.10 Å, as in a charge density wave that fits this cell or by the sheet's pull, while the slab's bottom was held flat, so the barriers and the step in the vacuum level include any change that this makes in the contact"]}, "run_times": ["starting structure from the learned potential PET-MAD, 2 runs (93 to 150 atoms): 36 to 44 s each on 16 vCPUs (AMD EPYC).", "r²SCAN+rVV10 relaxation in our DFT code (93 atoms): 1,590 s on 16 vCPUs (AMD EPYC).", "r²SCAN+rVV10 single point in our DFT code, 2 runs (93 to 150 atoms): 203 to 374 s each on 60 vCPUs (AMD EPYC, Intel Xeon).", "r²SCAN+rVV10 single points on the whole and its two parts in our DFT code (93 atoms): 224 s on 16 vCPUs (AMD EPYC).", "r²SCAN+rVV10 relaxation in our DFT code (150 atoms): 1,563 s on 60 vCPUs (AMD EPYC).", "r²SCAN+rVV10 single points on the whole and its two parts in our DFT code (150 atoms): 274 s on 60 vCPUs (AMD EPYC).", "HSE06 run on the free sheet of PbI₂ for its spin–orbit shifts, without the coupling, started from r²SCAN, in our DFT code (3 atoms): 760 s on 16 vCPUs (Intel Xeon).", "HSE06 run on the free sheet of PbI₂ for its spin–orbit shifts, with the coupling, started from r²SCAN, in our DFT code (3 atoms): 3,174 s on 16 vCPUs (Intel Xeon)."]}